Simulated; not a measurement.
{"formula": "Ta6CrRu5", "space_group": "Cmmm", "property": "magnetic ground state among collinear orders", "method": {"name": "r²SCAN", "program": "dft", "known_error": "On metals with no moment on V to Ni or in an f shell in our tests, it told rightly whether a magnet has a net moment or is an antiferromagnet in 4 of 7, gave moments to 7 of 18 that have no magnetic order, and made weak magnets' moments several times too large. Its competing phases and elements may have used any of our builds. Put on one zero, their energies agreed within 0.13 meV per atom in nine of ten, but about one magnetic run in fifty ended in another state."}, "notes": ["The moments are spins alone, and a site's is that within a sphere whose radius is about 0.4 of its atom's shortest bond.", "A label such as Ru1 counts that element's sites, in the structure's order.", "The values with spin–orbit coupling rest on a further run, with no atom moved and the spins started along c. All the others leave it out.", "The polarisation is averaged over about 0.1 eV.", "r²SCAN puts the magnetic metals Cr, Fe and Co too low in energy beside many of their compounds, so one that has been made can seem unstable, most of all where that element is among its competing phases."], "caution": "Some of these results are doubtful; see the notes after them.", "values": {"magnetic_order": "ferromagnetic", "kind_of_order_is_decided_in_this_method": false, "net_moment_μB_per_formula_unit": 1.0, "magnetisation_T": 0.063, "site_moments_μB": {"Ru1": 0.11, "Ru2": 0.2, "Ru3": 0.23}, "spin_polarisation_at_fermi_level_percent": 36, "with_spin_orbit": {"sizes_of_spin_moments_μB": {"Ru": {"from": 0.07, "to": 0.2}}, "net_spin_moment_μB_per_formula_unit": 0.82}, "without_it_on_the_same_k_points": {"sizes_of_spin_moments_μB": {"Ru": {"from": 0.07, "to": 0.21}}, "net_spin_moment_μB_per_formula_unit": 0.87}, "list_of_orders": [{"order": "spins opposed in all of the Ru2–Ru2 pairs at 3.06 Å", "energy_meV_per_magnetic_atom": -0.2}, {"order": "parallel spins", "energy_meV_per_magnetic_atom": 0}, {"order": "no moments", "energy_meV_per_magnetic_atom": 1.3}, {"order": "spins opposed in half of the Ru2–Ru2 pairs at 3.06 Å", "energy_meV_per_magnetic_atom": 1.4}]}, "structure": {"cell": {"a": 4.412, "b": 13.267, "c": 6.358}, "sites": [["Ta", "4k", 0, 0, 0.2414], ["Ta", "8n", 0, 0.3377, 0.2459], ["Cr", "2b", 0.5, 0, 0], ["Ru", "2c", 0.5, 0, 0.5], ["Ru", "4i", 0, 0.1699, 0], ["Ru", "4j", 0, 0.1685, 0.5]], "relaxed_in": "r²SCAN", "starting_structure": "a calculated one from the Alexandria database"}, "ground_state": {"method": "r²SCAN", "program": "dft", "energy_above_hull_meV_per_atom": 52}, "notes_on_the_results": {"notes": ["By their coarse meshes of k-points, the list's energies can be several meV off.", "The magnetic order is undecided, since the lowest states are too close to rank with confidence. One of them has opposed spins and no net moment, and the values are for another. DFT often gives a metal weak moments that the real one lacks, so this one's may not be real.", "This is the lowest state found from 32 collinear starts. The list's distances and energies, per magnetic atom, are from rougher runs with fewer k-points, on the structure relaxed from parallel spins. With the two compared states relaxed and with the full k-points, the best other state lies 0.1 meV per magnetic atom higher. The atoms that count as magnetic here are 4/5 of the Ru."]}}